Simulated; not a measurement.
{"formula": "C10H14ClMnN5O5", "space_group": "P-1", "property": "band gap", "method": {"name": "HSE06, without phonons or spin–orbit coupling", "program": "dft", "known_error": "We have no test on such magnets, and in our tests on 44 magnetic insulators of 3d metals HSE06 missed the measured gap by 0.7 eV on average."}, "notes": ["Excitations within a partly filled d shell can absorb light far below this gap.", "Coordinates of k are in the reciprocal axes of the conventional cell.", "The remaining notes are on the crystal's structure and ground state.", "r²SCAN makes azides too stable beside N₂. So an azide can seem stable though the real one would release energy by giving off N₂.", "r²SCAN+rVV10 can choose the wrong magnetic order, or give one to a crystal that really has none."], "values": {"band_gap_eV": 2.57, "gap_type": "direct", "valence_top_at": "Γ", "conduction_bottom_at": "Γ", "least_direct_gap_eV": 2.57}, "structure": {"cell": {"a": 6.757, "b": 10.376, "c": 10.858, "alpha": 67.37, "beta": 76.31, "gamma": 83.92}, "sites": [["Mn", "2i", 0.1996, 0.2726, 0.9079], ["C", "2i", 0.2301, 0.7974, 0.3093], ["C", "2i", 0.2348, 0.9027, 0.356], ["C", "2i", 0.2413, 0.1237, 0.4656], ["C", "2i", 0.2461, 0.8718, 0.4918], ["C", "2i", 0.2499, 0.2239, 0.5181], ["C", "2i", 0.2477, 0.6272, 0.5252], ["C", "2i", 0.2522, 0.981, 0.5453], ["C", "2i", 0.2527, 0.7299, 0.5751], ["C", "2i", 0.2744, 0.9471, 0.6792], ["C", "2i", 0.2866, 0.0498, 0.7273], ["O", "2i", 0.0635, 0.587, 0.1411], ["O", "2i", 0.2351, 0.5619, 0.3473], ["O", "2i", 0.2854, 0.284, 0.6949], ["O", "2i", 0.3887, 0.6557, 0.9041], ["O", "2i", 0.3996, 0.4452, 0.8207], ["N", "1a", 0, 0, 0], ["N", "1d", 0.5, 0, 0], ["N", "2i", 0.0286, 0.8789, 0.0456], ["N", "2i", 0.2359, 0.6618, 0.3936], ["N", "2i", 0.2724, 0.1867, 0.6484], ["N", "2i", 0.4255, 0.1115, 0.9805], ["H", "2i", 0.0663, 0.4905, 0.1451], ["H", "2i", 0.1153, 0.5832, 0.2204], ["H", "2i", 0.2194, 0.8147, 0.2063], ["H", "2i", 0.2281, 1.0091, 0.2837], ["H", "2i", 0.2237, 0.161, 0.3608], ["H", "2i", 0.241, 0.3355, 0.4621], ["H", "2i", 0.2537, 0.5163, 0.5845], ["H", "2i", 0.2608, 0.6959, 0.6812], ["H", "2i", 0.2876, 0.8407, 0.7495], ["H", "2i", 0.2853, 0.6467, 0.9867], ["H", "2i", 0.3114, 0.0286, 0.8276], ["H", "2i", 0.401, 0.5185, 0.8581], ["H", "2i", 0.4681, 0.5555, 0.241], ["H", "2i", 0.5174, 0.6741, 0.9191], ["Cl", "2i", 0.1281, 0.2937, 0.1357]], "relaxed_in": "r²SCAN+rVV10", "starting_structure": "a measured one from the Crystallography Open Database"}, "ground_state": {"method": "r²SCAN+rVV10", "program": "dft", "energy_above_hull_meV_per_atom": 310, "band_gap_eV": 1.29, "magnetic_order": "antiferromagnetic"}, "notes_on_the_results": {"notes": ["The valence bands are as high at the zone-boundary point k = (0, 0.5, 0), to within 0.01 eV.", "The conduction bands are as low at a point near k = (0.22, 0, 0.08), to within 0.01 eV.", "The remaining notes are on the crystal's structure and ground state.", "Its volume ends 6% smaller than in the measured structure from which it began. The calculation leaves out thermal and zero-point expansion."]}, "run_times": {"this_property": ["HSE06 single point with band energies (72 atoms, 12 k-points, bands at 7 k-points, spin-polarised): 2.1 min on 32 vCPUs (AMD EPYC)."]}}